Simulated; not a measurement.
{"formula": "RbSbO2", "space_group": "C2/c", "property": "Seebeck coefficient against doping and temperature", "of": {"carriers": "holes"}, "method": {"name": "Boltzmann equation at a constant relaxation time, on HSE06's bands with spin–orbit coupling, as our own script fitted them to its levels and r²SCAN's", "program": "The DFT code and BoltzTraP2 26.3.1", "known_error": "In our only tests with gaps over 1 eV in r²SCAN, on three oxides and TiCoSb, whose gaps reach 2.2 eV, it fell short of all 14 measured coefficients, typically by a third."}, "notes": ["BoltzTraP2 interpolated the bands from 266 k-points that symmetry leaves distinct, and misses further points near the edges by about 1 meV.", "Each mass is that of one parabolic band with as many holes and the same conductivity or Seebeck coefficient.", "While one sign of carrier conducts, the coefficient depends on how the relaxation time changes with energy, and not on its length. The second set of values has scattering in proportion to the density of states, which in doped crystals missed measurements by more, nearly always falling short, and sometimes had the wrong sign.", "Doping only moves the Fermi level in the static crystal's bands, which is crude at 10²¹ per cm³. Phonon drag and polarons are left out, and whether the crystal can be so doped or so heated isn't calculated.", "The remaining notes are on the crystal's structure and ground state.", "The gap in r²SCAN is typically 20 to 30% too narrow, by our tests."], "caution": "Some of these results are doubtful; see the notes after them.", "structure": {"cell": {"a": 8, "b": 9.021, "c": 5.596, "beta": 123.32}, "sites": [["Rb", "4e", 0, 0.1415, 0.25], ["Sb", "4e", 0, 0.5892, 0.25], ["O", "8f", 0.1756, 0.4528, 0.21]], "relaxed_in": "r²SCAN", "starting_structure": "a calculated one from the Materials Project"}, "values": {"net_doping_per_cm3": [1e+18, 1e+19, 1e+20, 1e+21], "seebeck_coefficient_microvolt_per_K": {"300 K": [731, 533, 335, 142], "600 K": [783, 584, 386, 185], "900 K": [807, 608, 409, 208]}, "seebeck_coefficient_with_scattering_by_density_of_states_microvolt_per_K": {"300 K": [714, 516, 323, 158], "600 K": [810, 612, 415, 221], "900 K": [846, 647, 449, 249]}, "seebeck_coefficient_by_axis_microvolt_per_K": {"best conducting": {"300 K": [736, 537, 340, 146], "600 K": [787, 588, 390, 189], "900 K": [810, 612, 413, 211]}, "second": {"300 K": [710, 512, 314, 115], "600 K": [754, 556, 357, 155], "900 K": [777, 579, 380, 179]}, "third": {"300 K": [700, 502, 305, 111], "600 K": [750, 552, 354, 153], "900 K": [775, 576, 378, 177]}}, "conductivity_over_relaxation_time_1e18_per_ohm_m_s": {"300 K": [0.01, 0.1, 1.0, 9.5], "600 K": [0.0093, 0.093, 0.92, 9.0], "900 K": [0.0089, 0.089, 0.89, 8.8]}, "conductivity_over_relaxation_time_by_axis_1e18_per_ohm_m_s": {"best conducting": {"300 K": [0.026, 0.26, 2.6, 25], "600 K": [0.025, 0.25, 2.4, 24], "900 K": [0.024, 0.24, 2.4, 24]}, "second": {"300 K": [0.0026, 0.026, 0.26, 2.2], "600 K": [0.002, 0.02, 0.2, 1.8], "900 K": [0.0017, 0.017, 0.17, 1.5]}, "third": {"300 K": [0.0018, 0.018, 0.17, 1.4], "600 K": [0.0013, 0.013, 0.13, 1.1], "900 K": [0.0011, 0.011, 0.1, 0.95]}}, "fermi_level_below_the_valence_band_top_eV": {"300 K": [-0.16, -0.1, -0.04, 0.04], "600 K": [-0.36, -0.25, -0.12, 0.01], "900 K": [-0.58, -0.4, -0.22, -0.02]}, "conductivity_mass_in_electron_masses": {"300 K": [2.8, 2.8, 2.8, 3.0], "600 K": [3.0, 3.0, 3.1, 3.1], "900 K": [3.2, 3.2, 3.2, 3.2]}, "seebeck_mass_in_electron_masses": {"300 K": [6.3, 6.3, 6.3, 5.6], "600 K": [4.7, 4.7, 4.7, 4.2], "900 K": [3.8, 3.8, 3.7, 3.4]}, "highest_power_factor_over_relaxation_time_1e10_W_per_m_K2_s": {"300 K": 20, "600 K": 31, "900 K": 38}, "doping_at_that_power_factor_per_cm3": {"300 K": 7e+20, "600 K": 1e+21, "900 K": 1e+21}, "seebeck_coefficient_at_that_power_factor_microvolt_per_K": {"300 K": 170, "600 K": 185, "900 K": 208}, "gap_of_these_bands_eV": 3.21}, "ground_state": {"method": "r²SCAN", "program": "dft", "energy_above_hull_meV_per_atom": 0, "magnetic_order": "none"}, "notes_on_the_results": {"notes": ["The bands are r²SCAN's, corrected by a fit to HSE06's own levels at 53 k-points. Near the edges the fit misses a point that is left out of it by about 1 meV, on average.", "The bands have a gap of 3.21 eV, against a gap of 2.55 eV in r²SCAN with spin–orbit coupling.", "Within 0.3 eV of their top, the valence bands have maxima at the zone-boundary point k = (0, 1, 0) (one valley). Here k is in the reciprocal axes of the conventional cell. Valleys with a barrier of under 15 meV between them count as one.", "The values without an axis are for grains of all orientations side by side. In so low a symmetry the axes are the conductivity's principal ones, which are found anew at each doping and temperature. It can conduct under 5% as well along the third as it does at best, so the coefficient there is of little use.", "The highest power factor is sought among the dopings of 10¹⁷ to 10²¹ per cm³ that give the coefficient the carriers' own sign, and leave the Fermi level within 0.5 eV of the gap. At 600 and 900 K it is still rising at one of those limits.", "The remaining notes are on the crystal's structure and ground state.", "Learned potentials relaxed some other structures of this formula and put them higher, and DFT didn't calculate them, so one may still be lower."]}, "run_times": {"this_property": ["r²SCAN+SOC single point with band energies, 4 runs (8 atoms, 60 k-points): from 6 s (bands at 14 k-points) to 18 s (bands at 111 k-points) on 16 vCPUs (AMD EPYC), summing to 51 s.", "Gaussian-process model of a hybrid's correction to the bands, 3 runs: 1 s each on 4 vCPUs, summing to 3 s.", "HSE06+SOC single point with band energies, 2 runs (8 atoms, 36 k-points, light settings): 53 s (bands at 17 k-points) and 67 s (bands at 22 k-points) on 16 vCPUs (AMD EPYC).", "BoltzTraP2, band interpolation and Boltzmann transport (8 atoms, 3 bands, 266 irreducible k-points): 3 s on 4 vCPUs (Intel Xeon).", "BoltzTraP2, band interpolation and search for valleys (8 atoms, 3 bands, 266 irreducible k-points): 2 s on 4 vCPUs (Intel Xeon).", "Together these used 46 vCPU-minutes."]}}